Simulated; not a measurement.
{"formula": "Pd3Ag13", "space_group": "Amm2", "property": "electric field gradients and quadrupole couplings", "method": {"name": "r²SCAN", "program": "our DFT code", "known_error": "In our tests on 74 crystals, 83 quadrupole couplings of various elements lay typically 10% from the measured ones, and within 25% four times in five, though small ones can be far off."}, "notes": ["The gradients are for atoms at rest. Vzz is the tensor's principal value of largest size. A coupling is the size of eQVzz/h, for the isotope's tabulated quadrupole moment Q (Stone, IAEA, INDC(NDS)-0833, 2021). A site's number counts its element's sites in the structure's order."], "caution": "Some of these results are doubtful; see the notes after them.", "structure": {"cell": {"a": 8.172, "b": 8.015, "c": 8.182}, "sites": [["Pd", "2a", 0, 0, 0], ["Pd", "4c", 0.2498, 0, 0.2503], ["Ag", "2a", 0, 0, 0.4982], ["Ag", "2b", 0.5, 0, 0.0022], ["Ag", "2b", 0.5, 0, 0.499], ["Ag", "4c", 0.248, 0, 0.7508], ["Ag", "4d", 0, 0.2464, 0.2494], ["Ag", "4e", 0.5, 0.2479, 0.2505], ["Ag", "8f", 0.2479, 0.2482, 1.0004]], "relaxed_in": "r²SCAN", "starting_structure": "a calculated one from the Alexandria database"}, "values": {"sites": {"Pd1": {"Vzz_1e21_V_per_m2": 1.46, "asymmetry": 0.12, "Vzz_axis": "along b", "isotope": "105Pd", "quadrupole_coupling_size_MHz": 23.2, "highest_NQR_line_MHz": 6.95}, "Pd2": {"Vzz_1e21_V_per_m2": -1.05, "asymmetry": 0.46, "Vzz_axis": "along its bonds to Ag and Pd", "isotope": "105Pd", "quadrupole_coupling_size_MHz": 16.7, "highest_NQR_line_MHz": 4.82}, "Ag1": {"Vzz_1e21_V_per_m2": 1.98, "asymmetry": 0.05}, "Ag2": {"Vzz_1e21_V_per_m2": 2.28, "asymmetry": 0.05}, "Ag3": {"Vzz_1e21_V_per_m2": 2.31, "asymmetry": 0.17}, "Ag4": {"Vzz_1e21_V_per_m2": -1.8, "asymmetry": 0.36}, "Ag5": {"Vzz_1e21_V_per_m2": -2.44, "asymmetry": 0.56}, "Ag6": {"Vzz_1e21_V_per_m2": 1.82, "asymmetry": 0.03}, "Ag7": {"Vzz_1e21_V_per_m2": -2.71, "asymmetry": 0.52}}}, "ground_state": {"method": "r²SCAN", "program": "our DFT code", "energy_above_hull_meV_per_atom": 5, "magnetic_order": "none"}, "notes_on_the_results": {"notes": ["At Pd1, a coarser mesh of k-points changes the gradient by 6%.", "At Pd2, a coarser mesh of k-points changes the gradient by 5%.", "By Löwdin's projections, Pd1's d orbitals hold 9.56 electrons, and dxy + dx²−y² − (dxz + dyz)/2 − dz² is 0.00, with z along the axis of Vzz; Pd2's d orbitals hold 9.58 electrons, and dxy + dx²−y² − (dxz + dyz)/2 − dz² is +0.01, with z along the axis of Vzz. These counts move charge from anions to cations, so they compare only between sites with like neighbours, and to about 0.03 electron. A positive imbalance makes Vzz more positive, but uneven p orbitals, which aren't counted, often outweigh it.", "The gradient at Pd1 and Pd2 is what is left of large parts that cancel. In our repeats of gradients over 0.3 × 10²¹ V/m² that passed our other checks, our DFT code's and VASP's sizes differed by over a quarter at 3 of 36 sites of Pd and 12 of 55 of Pt.", "At Ag1, Ag2, Ag3, Ag4, Ag5, Ag6 and Ag7, a coarser mesh of k-points may change the gradient by up to a quarter, or by 0.04 × 10²¹ V/m² where it is small."]}, "run_times": {"this_property": ["Our DFT code, r²SCAN single point with electric field gradients, 2 runs (16 atoms): 52 s (360 k-points) and 83 s (720 k-points) on 16 vCPUs (Intel Xeon).", "Our DFT code, r²SCAN single point (16 atoms, 360 k-points): 48 s on 16 vCPUs (AMD EPYC).", "Together these used 49 vCPU-minutes."]}}